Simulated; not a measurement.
{"material": "A free film of monoclinic (P2₁/c) HfO2 with (010) faces, 6 layers of cations thick, at +1.5% biaxial strain, bare", "series": ["A free film of monoclinic (P2₁/c) HfO2 with (010) faces, 6 layers of cations thick, bare. What changes is the strain.", "A free film of HfO2 with faces that come from the fluorite cube's {100}, 6 layers of cations thick, at +1.5% biaxial strain, bare. What changes is the phase and its face.", "A free film of a compound in the phase monoclinic (P2₁/c) with (010) faces, 6 layers of cations thick, at +1.5% biaxial strain, bare. What changes is the compound."], "method": "Plane-wave PAW DFT in VASP 6.6.1, with static nuclei and a 600 eV cutoff, on a neutral periodic film of Hf12O24 with 14 Å of vacuum and a dipole correction. It was cut from the crystal's r²SCAN+rVV10 structure (indexed on a cell of 5.087, 5.183 and 5.249 Å at 90.0°, 99.3° and 90.0°), with a face of 5.163 × 5.328 Å at 80.7°. Energies are on a 2×2 k-mesh that is shifted off Γ. Levels are on a 2×2 one with Γ, which can miss a band's edge, and so are HSE06's energies, as differences from r²SCAN+rVV10's. One-shot HSE06 is HSE06's energy and levels on r²SCAN+rVV10's orbitals, without self-consistency. There is no vibrational energy, substrate or electrode. The learned potential PET-MAD, with an electrostatic term of ours, relaxed 190 arrangements of a face on 1 cut between the layers of cations, with the inside held, and then 10 whole films. It also relaxed 19 starts made from the forms that like films take at another thickness or strain, in a smaller cell or in a like compound. With steps from PET-MAD, r²SCAN+rVV10 relaxed 2 structures, and this is the lowest that keeps the phase. The others ended +0.24 eV from it. No larger cell was searched, and no other phase unless this film or a like one fell into it. Every atom was free, with no symmetry. The other functionals' values are single points on that structure and on its crystal's. By our own marks, a film keeps its phase if at most a twentieth of its middle layers' bonds break, as few are new, and as vectors they lie within 0.42 Å of the crystal's on average. A bond that moves by over 1.2 Å counts as broken.", "known_errors": ["r²SCAN+rVV10's bare surface energies, as means over Wulff shapes, against 17 measured on oxides, nearly all by calorimetry on powders: 28% off on average (our mark is 25%), and 7 are too large in size; the changes between them are 79% off (mark 50%), and 37 of 49 go the right way. This missed our marks. The measurements disagree too: monoclinic ZrO2 has 3.45 J/m² by its heat of solution (Radha et al., 2009), and 1.93 by that of adsorbing water (Drazin and Castro, 2015).", "r²SCAN+rVV10's shifts of the outer atoms, against 18 from diffraction on TiO2, Al2O3, MgO and ZnO: 64% off on average (our mark is 40%), and 12 are too large in size; 16 of 18 have the right sign. This missed our marks.", "The crystals' ionisation energies in HSE06, one-shot or self-consistent, against 9 from photoemission on oxides and GaN: 7% off on average (our mark is 10%), and 3 are too large in size; the changes between them are 71% off (mark 50%), and 24 of 27 go the right way. This missed our marks.", "A search with twice the effort, from another seed, found a lower form, by over 0.02 J/m², in 0 of 40 bare films that keep their phase. The largest gain was 0.00 J/m², or 0% of their mean surface energy.", "The records give the forms so found, but a film with no such start may have missed as much.", "In PBEsol, Quantum ESPRESSO's energies for each area differ from VASP's by 1.1% on average, in 82 of our bare films.", "On average over the 348 of our bare HfO2 films that had both, one-shot HSE06 differs from self-consistent HSE06 by 0.3% in the energy for each area, +0.05 eV (+0.6%) in the ionisation energy and +0.13 eV (+2.5%) in the gap.", "Another code, our DFT code, with its own PAW files, puts the polar, antipolar and tetragonal crystals' r²SCAN+rVV10 energies over the monoclinic's within 2.1 meV per cation of VASP's, and within 3.5%."], "thickness_at_the_crystal's_density_nm": 1.54, "r²SCAN+rVV10_phase": "Of the 42 bonds that its middle has as cut, it has broken 2, and it has made 0 new. As vectors they lie 0.31 Å from the crystal's. The coordination there is 6.5. So it keeps its phase.", "energies": {"about": "The film's energy over that of its crystal under the same strain, for the area of its two faces, so it's their mean.", "surface_energy_J_per_m2": {"r²SCAN+rVV10": 1.864, "r²SCAN": 1.641, "PBEsol": 1.55, "LDA": 1.818, "one-shot HSE06": 1.53, "HSE06": 1.53, "spread_as_percent_of_the_main_value": 18}, "the_compound's_usual_phase": "monoclinic (P2₁/c)", "the_film's_energy_over_that_phase's_crystal_meV_per_cation": {"r²SCAN+rVV10": 538.3, "r²SCAN": 468.5, "PBEsol": 448.6, "LDA": 538.5, "one-shot HSE06": 437.2, "HSE06": 437.0}, "its_own_crystal's_part_of_that_meV_per_cation": {"r²SCAN+rVV10": 12.0, "r²SCAN": 5.2, "PBEsol": 10.9, "LDA": 25.3, "one-shot HSE06": 5.3, "HSE06": 5.0}}, "r²SCAN+rVV10_stress": {"about": "The film's stress beyond its crystal's, as the mean of its two faces. It's positive where a face would shrink, and x is along the cell's first axis.", "surface_stress_N_per_m": {"xx": 2.24, "yy": 7.77, "xy": 0.26}, "the_crystal's_own_GPa": {"xx": 4.34, "yy": 3.24, "xy": -0.97}}, "levels_eV": {"the_top's_vacuum_over_the_bottom's": {"r²SCAN+rVV10": 0.0, "r²SCAN": 0.0, "PBEsol": 0.0, "LDA": 0.0, "HSE06": 0.0}, "about_the_edges": "Against the vacuum beside each face. The film's own edges are its last filled and first empty levels, wherever in the film they lie. The crystal's edges are those of the bulk, placed by the mean potential at the middle layers' cations, so they leave out surface states and confinement.", "the_film's_own_edges": {"r²SCAN+rVV10": {"top": {"ionisation_energy": 8.19, "electron_affinity": 3.89}, "bottom": {"ionisation_energy": 8.19, "electron_affinity": 3.89}, "gap": 4.3}, "one-shot HSE06": {"top": {"ionisation_energy": 8.96, "electron_affinity": 3.4}, "bottom": {"ionisation_energy": 8.96, "electron_affinity": 3.4}, "gap": 5.56}, "HSE06": {"top": {"ionisation_energy": 8.95, "electron_affinity": 3.51}, "bottom": {"ionisation_energy": 8.95, "electron_affinity": 3.51}, "gap": 5.45}}, "the_crystal's_edges": {"r²SCAN+rVV10": {"top": {"ionisation_energy": 8.2, "electron_affinity": 3.65}, "bottom": {"ionisation_energy": 8.2, "electron_affinity": 3.65}, "gap": 4.56}, "one-shot HSE06": {"top": {"ionisation_energy": 8.94, "electron_affinity": 3.18}, "bottom": {"ionisation_energy": 8.94, "electron_affinity": 3.18}, "gap": 5.76}, "HSE06": {"top": {"ionisation_energy": 8.95, "electron_affinity": 3.3}, "bottom": {"ionisation_energy": 8.95, "electron_affinity": 3.3}, "gap": 5.66}}}, "r²SCAN+rVV10_structure": {"about": "Coordinations are Hoppe's effective ones, with their weighted bond lengths. An anion's charge is Bader's, with its hydrogens'. A face's anions are those down to 1.2 Å under its outer layer of cations.", "space_group_within_0.05_A": "Pc", "its_cut_leaves_two_like_faces": true, "the_crystal": {"coordination": 6.7, "bond_A": 2.13, "bader_charge_e": 2.66, "anions": ["4 O on 3 cations at 2.08 Å, -1.30 e", "4 O on 4 cations at 2.20 Å, -1.36 e"]}, "layers_of_cations_from_the_top": {"coordination": [5.3, 6.5, 6.5, 6.5, 6.5, 5.3], "bond_A": [2.092, 2.139, 2.128, 2.128, 2.139, 2.092], "bader_charge_e": [2.62, 2.64, 2.66, 2.66, 2.64, 2.62]}, "spacings_between_them_A": [2.349, 2.613, 2.539, 2.613, 2.349], "their_changes_from_the_crystal's_percent": [-8.2, 2.1, -0.8, 2.1, -8.2], "each_face's_anions_and_any_foreign_ones_inside": {"top": ["2 O on 2 cations at 1.99 Å, -1.24 e", "2 O on 4 cations at 2.23 Å, -1.37 e"], "bottom": ["2 O on 2 cations at 1.99 Å, -1.24 e", "2 O on 4 cations at 2.23 Å, -1.37 e"]}, "cell_A": [[5.163, 0.0, 0.0], [0.861, 5.258, 0.0], [0.0, 0.0, 28.5]], "fractional_positions": {"O": "0.9975 0.9978 0.7549; 0.4949 0.5021 0.7548; 0.9978 0.5023 0.6919; 0.4961 0.9990 0.6912; 0.5098 0.4947 0.6647; 0.9920 0.0175 0.6640; 0.1001 0.6145 0.6042; 0.5339 0.0321 0.5972; 0.6138 0.5554 0.5783; 0.0577 0.1493 0.5776; 0.9331 0.8630 0.5147; 0.4417 0.0414 0.5033; 0.4417 0.5414 0.4967; 0.9331 0.3630 0.4853; 0.0576 0.6492 0.4224; 0.6137 0.0553 0.4217; 0.5338 0.5320 0.4028; 0.1001 0.1144 0.3958; 0.9919 0.5173 0.3360; 0.5096 0.9944 0.3353; 0.4960 0.4986 0.3088; 0.9977 0.0020 0.3081; 0.4946 0.0014 0.2452; 0.9972 0.4972 0.2451", "Hf": "0.7460 0.2486 0.7187; 0.2484 0.7523 0.7186; 0.2387 0.2616 0.6363; 0.7486 0.7415 0.6362; 0.2805 0.8082 0.5519; 0.7265 0.2361 0.5372; 0.7265 0.7360 0.4628; 0.2805 0.3081 0.4481; 0.7485 0.2413 0.3638; 0.2386 0.7614 0.3637; 0.2483 0.2519 0.2814; 0.7458 0.7482 0.2813"}}, "run_times": ["a crystal's r²SCAN+rVV10 relaxation in VASP, with steps from PET-MAD, 4 runs (12 to 24 atoms): 415 to 482 s each on 16 vCPUs (AMD EPYC).", "a search of the faces with the learned potential PET-MAD, 2 runs (36 atoms): 172 to 194 s each on 16 vCPUs (AMD EPYC).", "a film's r²SCAN+rVV10 relaxation in VASP, with steps from PET-MAD, 2 runs (36 atoms): 530 to 852 s each on 16 vCPUs (AMD EPYC).", "relaxations with the learned potential PET-MAD, 2 runs (36 atoms): 26 to 41 s each on 8 vCPUs (AMD EPYC).", "a film's single points in VASP, in r²SCAN+rVV10, r²SCAN, PBEsol and the LDA, with Bader's charges by critic2 (36 atoms): 480 s on 16 vCPUs (AMD EPYC).", "a film's one-shot HSE06 single point in VASP, after one in r²SCAN+rVV10 (36 atoms): 351 s on 16 vCPUs (AMD EPYC).", "a film's HSE06 single point in VASP, after one in r²SCAN+rVV10 (36 atoms): 1,963 s on 32 vCPUs (AMD EPYC).", "a crystal's single points in VASP, in r²SCAN+rVV10, r²SCAN, PBEsol and the LDA, with Bader's charges by critic2, 2 runs (12 atoms): 205 to 240 s each on 8 vCPUs (AMD EPYC).", "a crystal's one-shot HSE06 single point in VASP, after one in r²SCAN+rVV10, 3 runs (12 atoms): 87 to 135 s each on 8 vCPUs (AMD EPYC, Intel Xeon).", "a crystal's HSE06 single point in VASP, after one in r²SCAN+rVV10, 2 runs (12 atoms): 406 to 755 s each on 16 vCPUs (AMD EPYC, Intel Xeon).", "a crystal's single points in VASP, in r²SCAN+rVV10, r²SCAN, PBEsol and the LDA, with Bader's charges by critic2 (12 atoms): 176 s on 16 vCPUs (AMD EPYC).", "a crystal's HSE06 single point in VASP, after one in r²SCAN+rVV10 (12 atoms): 583 s on 32 vCPUs (AMD EPYC).", "a crystal's r²SCAN+rVV10 relaxation in VASP, with steps from PET-MAD, 6 runs (12 atoms): 264 to 519 s each on 8 vCPUs (AMD EPYC)."]}